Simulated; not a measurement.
{"formula": "La4Bi2S9", "space_group": "Pnma", "property": "point defect", "of": {"defect": "Sn on Bi's site", "site": ["Bi", "4c", 0.4344, 0.25, 0.4445]}, "method": {"name": "r²SCAN+rVV10 supercell at one k-point, searched from several starting structures in PBEsol, corrected for its size, and set against HSE06's band edges", "program": "VASP 6.6.1, with our DFT code for the band edges and the permittivity, and pydefect 0.10.1 for the correction"}, "caution": "Some of these results are doubtful; see the notes after them.", "structure": {"cell": {"a": 28.467, "b": 4.025, "c": 12.907}, "sites": [["La", "4c", 0.0509, 0.25, 0.2444], ["La", "4c", 0.1866, 0.25, 0.1124], ["La", "4c", 0.3075, 0.25, 0.9319], ["La", "4c", 0.3206, 0.25, 0.2674], ["Bi", "4c", 0.0606, 0.25, 0.5742], ["Bi", "4c", 0.4344, 0.25, 0.4445], ["S", "4c", 0.1341, 0.25, 0.9013], ["S", "4c", 0.1453, 0.25, 0.322], ["S", "4c", 0.1574, 0.25, 0.598], ["S", "4c", 0.2558, 0.25, 0.7358], ["S", "4c", 0.2687, 0.25, 0.469], ["S", "4c", 0.3881, 0.25, 0.6286], ["S", "4c", 0.4396, 0.25, 0.2115], ["S", "4c", 0.4602, 0.25, 0.9049], ["S", "4c", 0.4987, 0.25, 0.6119]], "relaxed_in": "r²SCAN+rVV10", "starting_structure": "a calculated one from the Materials Project"}, "values": {"host_band_gap_eV": 1.71, "stable_charges": [1, 0, -1], "transition_levels": [{"charges": "+1/0", "above_valence_band_eV": 0.78, "below_conduction_band_eV": 0.93}, {"charges": "0/-1", "above_valence_band_eV": 0.79, "below_conduction_band_eV": 0.91}], "formation_energy_with_fermi_level_at_valence_band_top_eV": {"+1": 0.1, "0": 0.88, "-1": 1.67}, "formation_energy_with_fermi_level_in_mid_gap_eV": 0.82, "growth_for_these_energies": {"favours_the_defect": "most", "chemical_potentials_from_elements_at_0_K_eV": {"Sn": -0.32, "Bi": 0.0}, "in_equilibrium_with": ["the phases into which the crystal would decompose, in its place", "elemental Bi", "solid La₂S₃ from the Materials Project", "solid LaBiS₃ (structure by analogy)", "solid La₂SnS₅ from the Materials Project"]}, "unpaired_electrons": {"+1": 0, "0": 1, "-1": 0}, "capture_of_a_carrier": {"charge_before": 0, "captures": "electron", "zero_phonon_line_eV": 0.91, "relaxation_energy_eV": 0.33, "mean_phonon_energy_meV": 30, "huang_rhys_factor": 11.1, "classical_barrier_to_nonradiative_capture_eV": 0.26, "emission_peak_if_radiative_eV": 0.58, "emission_width_at_300_K_eV": 0.32}}, "ground_state": {"method": "r²SCAN+rVV10", "program": "our DFT code", "energy_above_hull_meV_per_atom": 13, "magnetic_order": "none"}, "notes_on_the_results": {"notes": ["Charges from +1 to −1 were calculated, in a supercell of 180 atoms whose images lie 12.1 Å apart. There, at one mean-value k-point, away from Γ, VASP relaxed ten defect structures with PBEsol, and then, with r²SCAN+rVV10, the best at each charge that the defect held. A relaxation stops, often at its first step in the second functional, once it is predicted to gain under 4 meV more in the first or 8 meV in the second, and that gain is counted. One that runs out of steps may have up to 50 meV left. The size correction (after Kumagai and Oba) uses a static permittivity of 23 to 30 by axis. Of two sites it is on the one that is lowest at a charge of −1, by 0.13 eV in PBEsol. Its other charges were started only there, and on another site its levels may differ.", "Aligned by the mean electrostatic potential, HSE06's valence-band top lies 0.32 eV below r²SCAN+rVV10's, and its conduction-band bottom 0.12 eV above r²SCAN+rVV10's, whose gap is 1.27 eV with the supercell's settings. These values leave out spin–orbit coupling, which narrows the ground state's gap by 0.03 eV. Unless it is said below, a deep level stays put while those edges move, so its depth changes by that edge's shift.", "At a charge of −1, it has 7 S at 2.72 to 3.03 Å, where Bi had 7 S at 2.72 to 3.01 Å. At a charge of 0, with one unpaired electron and 31% of the atoms' spin on one Sn, it has 7 S at 2.65 to 2.99 Å, where Bi had 7 S at 2.72 to 3.01 Å. At a charge of +1, it has 7 S at 2.56 to 3.00 Å, where Bi had 7 S at 2.72 to 3.01 Å.", "These energies put the crystal 13 meV per atom above its competing phases of other formulas, which is within the functional's error, so it is taken as level with them, which narrows the chemical potentials' range or fixes them.", "At a charge of 0 the defect can capture an electron from the conduction-band bottom, which frees 0.91 eV. The atoms then move, by 2.5 amu^½ Å in mass-weighted distance, and give 0.33 eV to phonons, so the emission peaks at 0.58 eV. Of that relaxation, 0.06 eV is the correction for the cell's size, mostly for the ions' polarisation beyond it. The motion and its forces are only those within the cell. By the forces that set off that motion, the phonons' mean energy is 30 meV, and so the Huang–Rhys factor is 11. That makes the band 0.23 eV wide at half its height in the cold, and 0.32 eV at 300 K. The two states' parabolas cross 0.26 eV up, which is the classical barrier to capture without light. Any error in HSE06's gap passes into these energies. Stiff modes rule the phonons' mean energy, so the Huang–Rhys factor is a lower bound. In our tests in GaN, this method's emission peaks were 0.15 to 0.9 eV too low.", "Much of the conduction-band bottom lies on La, whose 4f levels r²SCAN+rVV10 misplaces, so the defect's levels are less sure than usual.", "With the Fermi level less than 0.03 eV below the conduction-band bottom its energy is below zero, so it would form until it had pushed the Fermi level back.", "The charge 0 is stable by only 0.01 eV, which is within this method's error, so it may not be stable at all. Only the nearest neighbours are listed, so longer bonds may be left out.", "The remaining notes are on the crystal's structure and ground state.", "Spin–orbit coupling narrows the gap in r²SCAN+rVV10 little, if at all. In our tests on such compounds of Pb, Bi or Po, that gap was typically 20 to 30% narrower than HSE06's, which may itself be too wide."], "on_the_method": {"known_error": "Twenty donors' levels were 0.15 eV from measured ones on average, but the seven deeper than 0.1 eV were 0.4 off and the worst 1.4; formation energies were 0.5 eV off for Schottky and Frenkel pairs, nearly all in halides, and a like calculation of neutral oxygen vacancies was 0.8 eV off."}}, "run_times": {"this_property": ["Our DFT code, r²SCAN single point, 2 runs (60 atoms): 23 s (10 k-points) and 47 s (28 k-points) on 16 vCPUs (AMD EPYC).", "Our DFT code, r²SCAN single point with band energies, 2 runs (60 atoms, 10 k-points): 35 s (bands at 9 k-points) and 99 s (bands at 40 k-points) on 16 vCPUs (AMD EPYC).", "Our DFT code, HSE06 single point (60 atoms, 6 k-points): 12 min on 32 vCPUs (AMD EPYC).", "Our DFT code, r²SCAN single point with band energies (60 atoms, 21 k-points, bands at 4 k-points): 21 s on 16 vCPUs (AMD EPYC).", "Our DFT code, r²SCAN DFPT Γ-point phonons, permittivity and Born charges with their ground state (60 atoms, 16 k-points, further k-points of its own for the field's response): 15 min on 16 vCPUs (AMD EPYC).", "pydefect, finite-size charge corrections, 18 runs: 2 to 10 s each on 4 vCPUs, summing to 67 s.", "Its runs, timed or not, include those on the perfect crystal, and any on an element, but not those behind its hull of competing phases."]}}